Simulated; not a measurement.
{"formula": "CsAg2SbSe4", "space_group": "I222", "property": "Mössbauer parameters", "of": {"nucleus": "121Sb"}, "method": {"name": "r²SCAN+rVV10", "program": "dft", "known_error": "In our tests its isomer shifts missed 16 measured ones by 0.5 mm/s on average, and its quadrupole couplings missed 83 measured ones of various elements, three of them Sb's, by 10% in the median."}, "notes": ["The parameters are for atoms at rest. Velocities are for the γ ray of 37.13 keV. The coupling is eQVzz, for the ground level's tabulated quadrupole moment Q of −543 mb (Stone, IAEA, INDC(NDS)-0833, 2021).", "The isomer shift is against InSb, from the density at the nucleus by a straight line that is fitted to the measured shifts of 16 sites. In our tests that line put InSb itself at +0.47 mm/s, and not at zero. How well it ranks similar crystals hasn't been tested.", "Spin–orbit coupling is left out, which can move the gradients at and beside Sb. In our tests it moved some heavy elements' by next to nothing, and Bi's in Bi₂Se₃ by over half.", "The remaining notes are on the crystal's structure and ground state.", "r²SCAN+rVV10 puts Cu's and Ag's filled d levels too high, so such a compound's gap is typically 0.6 to 1.1 eV too narrow, and can close."], "values": {"sites": {"Sb": {"isomer_shift_mm_per_s": 1.11, "quadrupole_coupling_mm_per_s": -0.16, "Vzz_1e21_V_per_m2": 0.36, "asymmetry": 0.05, "Vzz_axis": "along a"}}}, "structure": {"cell": {"a": 6.934, "b": 8.029, "c": 8.966}, "sites": [["Cs", "2a", 0, 0, 0], ["Ag", "4j", 0, 0.5, 0.1684], ["Sb", "2c", 0, 0, 0.5], ["Se", "8k", 0.2043, 0.1836, 0.3394]], "relaxed_in": "r²SCAN+rVV10", "starting_structure": "a calculated one from the Alexandria database"}, "ground_state": {"method": "r²SCAN+rVV10", "program": "dft", "energy_above_hull_meV_per_atom": 44, "magnetic_order": "none"}, "notes_on_the_results": {"notes": ["By Löwdin's projections, Sb's valence shell holds 1.45 s and 2.60 p electrons, of which the p orbital along the axis of Vzz holds 0.87 electrons, and the two across it 0.86 each on average. These counts move charge from anions to cations, so they compare only between sites with like neighbours, and to about 0.03 electron. In our tests an imbalance of under 0.2 electron followed the gradient poorly. In a few test crystals an s electron was worth about −19 mm/s of shift, and a p electron +1."]}, "run_times": {"this_property": ["r²SCAN+rVV10 single point with electric field gradients (8 atoms, 192 k-points): 32 s on 4 vCPUs (Intel Xeon).", "r²SCAN+rVV10 single point (8 atoms, 192 k-points): 55 s on 4 vCPUs (Intel Xeon).", "Together these used 5.8 vCPU-minutes."]}}